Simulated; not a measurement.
{"formula": "RbNiBr3", "space_group": "P6_3/mmc", "property": "surface energy and band edges", "of": {"face": "(2 1 -3 0)", "termination": "half a plane of Ni, with 2 Br at 0.42 Å beneath it as cut"}, "method": {"name": "r²SCAN+U+rVV10 (U = 2.4 eV on Ni) on a slab, with HSE06 for the band edges that are marked so", "program": "dft", "known_error": "Magnets with a gap are untested, and on ten faces of other crystals ionisation energies were on average 0.8 eV too low in r²SCAN and 0.4 eV off in HSE06, and up to 1.7 and 1.1 too low. No slab in those tests had a U."}, "notes": ["The slab was started in the crystal's magnetic order, and no other was tried at the face.", "The band edges are the crystal's own, and leave out the face's states in the gap.", "The moments are sizes, for each element's outermost atoms, however deep those lie. Each is within a sphere whose radius is about 0.4 of its atom's shortest bond, so a change in that bond at the face changes the value by that alone.", "The cut leaves half of one plane on each side, and a face that ends in a whole plane can have very different values.", "The cut breaks 16.8 Rb–Br (3.64 to 3.78 Å) and 5.0 Ni–Br (2.56 Å) bonds per nm², for the two new faces together.", "With a U, the d or f electrons at a face may have several states, and no other was sought.", "The slab is bare and stoichiometric. A learned potential (PET-OMat) chose its cut and starting positions, from which r²SCAN+U+rVV10 relaxed it, with its middle held. A reconstruction may have been missed.", "The remaining notes are on the crystal's structure and ground state.", "In our tests on five chlorides and bromides, the gap in r²SCAN with a U was up to 1.5 eV too narrow.", "r²SCAN+U+rVV10 can choose the wrong magnetic order, or give one to a crystal that really has none."], "structure": {"cell": {"a": 7.283, "c": 6.185}, "sites": [["Rb", "2c", "1/3", "2/3", 0.25], ["Ni", "2a", 0, 0, 0], ["Br", "6h", 0.8385, 0.677, 0.25]], "relaxed_in": "r²SCAN+U+rVV10 (U = 2.4 eV on Ni)", "starting_structure": "a measured one from the Crystallography Open Database", "slab": {"atoms": 100, "thickness_A": 23.8, "surface_cell": {"a": 6.18, "b": 19.27, "gamma": 90.0}}}, "values": {"surface_energy_J_per_m2": 0.39, "ionisation_energy_eV": 6.45, "electron_affinity_eV": 3.75, "ionisation_energy_hse06_eV": 6.88, "electron_affinity_hse06_eV": 3.26, "gap_at_face_eV": 1.34, "filled_surface_states_above_valence_top_eV": 0.52, "empty_surface_states_below_conduction_bottom_eV": 0.84, "tensile_surface_stress_averaged_over_directions_N_per_m": 0.0, "outer_atoms_move_out_from_slab_middle_A": {"Ni": -0.52}, "moment_within_spheres_of_topmost_atoms_μB": {"Ni": 1.61}, "their_moment_within_spheres_in_the_crystal_μB": {"Ni": 1.62}}, "ground_state": {"method": "r²SCAN+U+rVV10", "program": "dft", "energy_above_hull_meV_per_atom": 0, "magnetic_order": "antiferromagnetic"}, "notes_on_the_results": {"notes": ["Another cut of this face gives 0.25 J/m²."]}, "run_times": {"this_property": ["The learned potential PET-OMat, first guess at the structure, which DFT may not use (20 atoms): 10 s on 4 vCPUs (AMD EPYC).", "The learned potential PET-OMat, screening and relaxations of candidate slabs, 4 runs: from 2.1 min (at most 96 atoms, 1 face) to 5.2 min (at most 96 atoms, 9 faces) on 16 vCPUs (AMD EPYC), summing to 15 min.", "r²SCAN+U+rVV10 relaxation in a fixed cell, 10 runs (spin-polarised, cell with vacuum): from 25 s (20 atoms, 9 k-points, 3 steps) to 5.5 min (100 atoms, 3 k-points, 8 steps) on 16 vCPUs (AMD EPYC), summing to 20 min.", "r²SCAN+U+rVV10 single point, 17 runs (spin-polarised): from 12 s (20 atoms, 24 k-points) to 6.6 min (100 atoms, 8 k-points, cell with vacuum) on 16 vCPUs (AMD EPYC), summing to 26 min.", "r²SCAN+U+rVV10 single point (20 atoms, 4 k-points, spin-polarised, cell with vacuum): 16 s on 4 vCPUs (AMD EPYC).", "r²SCAN+U+rVV10 single point with band energies, 5 runs (spin-polarised, cell with vacuum): from 67 s (40 atoms, 12 k-points, bands at 16 k-points) to 9.3 min (100 atoms, 8 k-points, bands at 11 k-points) on 16 vCPUs (AMD EPYC), summing to 24 min.", "r²SCAN+U+rVV10 single point with band energies (20 atoms, 18 k-points, bands at 1 k-point, spin-polarised): 20 s on 4 vCPUs (AMD EPYC).", "HSE06 single point with band energies (20 atoms, 18 k-points, bands at 4 k-points, spin-polarised): 35 s on 32 vCPUs (AMD EPYC).", "HSE06 single point, 5 runs (spin-polarised, cell with vacuum): from 39 s (20 atoms, 4 k-points) to 4.3 min (60 atoms, 2 k-points) on 16 vCPUs (AMD EPYC), summing to 12 min.", "Together these used 26 vCPU-hours.", "These runs were for 5 cuts of its faces together."]}}